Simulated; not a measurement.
{"formula": "Cs2LiMnCl6", "space_group": "C2/m", "property": "orbital make-up of the electronic states", "method": {"name": "r²SCAN+U+rVV10 (U = 1.7 eV on Mn), with Löwdin's projections of the states", "program": "our DFT code", "known_error": "In our tests on eleven compounds of Cr to Ni, VASP's U, which acts on other orbitals than our DFT code's, gave the d states 1 to 9 points more of the valence edge, in one made the lowest empty state another band's, and moved the d states' centre up by up to 0.4 eV and the anion's p down by up to 0.6 in the five where those were compared, while another choice of orbitals often changes a share by 10 to 60% of itself."}, "notes": ["Our DFT code projects the states on free atoms' orbitals, made orthogonal by Löwdin's method, and our own script averages over energy, so counts and shares are approximate.", "A shell's centre is the mean energy of the middle 80% of its filled states, over all its element's atoms, and its marks are the means around their 10% and 90% points. Its count includes its share of the bonds, so a formally empty shell has one too.", "Energies are from the valence-band top, and states are counted down to −12 eV, or −17 for Cs 5p and Cl 3p. A shell may have gaps between its marks, so its centre is a mean and needn't be a level. Weight in a distant band can pull a mark far out, and the centre too.", "The U lowers the filled states of the shell that it acts on and raises the empty ones, so these figures depend on its size.", "The shares of the highest filled and the lowest empty state are means over any states that are degenerate with them. Those within 0.3 eV can differ, since a flatter band nearby can outweigh that state.", "The rest of the states lies in shells that aren't named, such as most elements' outer s, or in no orbital, as between the atoms. Most metals' empty p shells aren't projected on, so their neighbours' counts and shares take in part of that weight.", "The empty d shell of Cs isn't projected on, so the other atoms' shares take in part of that weight.", "These states are calculated without spin–orbit coupling, which would split Cs 5p.", "The remaining notes are on the crystal's structure and ground state.", "In our tests on five chlorides and bromides, the gap in r²SCAN with a U was up to 1.5 eV too narrow.", "r²SCAN+U+rVV10 can choose the wrong magnetic order, or give one to a crystal that really has none."], "caution": "The crystal's structure or ground state is in some doubt; see the notes after the results.", "values": {"filled_shells": {"Cs 5p": {"electrons_per_atom": 6.0, "centre_eV": -6.54, "lower_mark_eV": -6.7, "upper_mark_eV": -6.1}, "Mn 3d": {"electrons_per_atom": 5.1, "centre_eV": -3.91, "lower_mark_eV": -4.9, "upper_mark_eV": -1.6}, "Cl 3p": {"electrons_per_atom": 5.6, "centre_eV": -2.04, "lower_mark_eV": -3.8, "upper_mark_eV": -0.9}}, "shares_within_0.3_eV_of_the_valence_band_top_percent": {"Cl 3p": 74, "Mn 3d": 24, "the rest": 2}, "shares_within_0.3_eV_of_the_conduction_band_bottom_percent": {"Cl 3p": 58, "Mn 3d": 39, "the rest": 3}, "shares_of_the_highest_filled_state_percent": {"Cl 3p": 77, "Mn 3d": 22, "the rest": 2}, "shares_of_the_lowest_empty_state_percent": {"Cl 3p": 55, "Mn 3d": 41, "the rest": 4}, "other_spins_edge_below_the_valence_band_top_eV": 0.66, "other_spins_edge_above_the_conduction_band_bottom_eV": 2.63, "top_and_bottom_have_opposite_spins": false}, "structure": {"cell": {"a": 12.533, "b": 7.021, "c": 6.028, "beta": 90.69}, "sites": [["Cs", "4i", 0.3278, 0, 0.753], ["Li", "2a", 0, 0, 0], ["Mn", "2c", 0, 0, 0.5], ["Cl", "4i", 0.1634, 0, 0.2457], ["Cl", "8j", 0.075, 0.2341, 0.726]], "relaxed_in": "r²SCAN+U+rVV10 (U = 1.7 eV on Mn)", "starting_structure": "a guess, made by putting other elements into another crystal's structure, and relaxing or resizing it with learned potentials"}, "ground_state": {"method": "r²SCAN+U+rVV10", "program": "our DFT code", "energy_above_hull_meV_per_atom": 0, "magnetic_order": "ferromagnetic", "kind_of_order_is_decided_in_this_method": false}, "notes_on_the_results": {"notes": ["The highest energy at which Cs 5p holds most of the states is −6.41 eV, and the next band begins 1.40 eV above that.", "The remaining notes are on the crystal's structure and ground state.", "The magnetic order is undecided, since the lowest states are too close to rank with confidence.", "The electrons with a U may settle in several states, and this is the lowest that a search found in this cell."]}, "run_times": {"this_property": ["Our DFT code, r²SCAN+U+rVV10 single point with density of states (10 atoms, 5×5×5 k-mesh, 9×9×9 k-mesh for the density of states, spin-polarised): 81 s on 16 vCPUs (Intel Xeon)."]}}